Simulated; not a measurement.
{"formula": "CoWO3F2", "space_group": "Cmcm", "property": "phonon spectrum", "method": {"name": "harmonic phonons by finite displacements in r²SCAN+U", "program": "The DFT code for the forces and phonopy 4.13 for the interpolation, with our own scripts for the force constants and sums", "known_error": "In our tests of r²SCAN on magnetic insulators, mostly with a U, the highest optical frequency at Γ, without any longitudinal shift, was typically 1% from the measured one and at worst 35% (17 crystals), and the entropy, which lacks the spins' part, up to 22% too low (4)."}, "notes": ["The force constants are from frozen waves at 8 distinct wavevectors, on a superlattice that is at least 7 Å across.", "Its magnetic state has less symmetry than its space group, as has any distortion that comes with it, which can split modes, and where it makes two kinds of one named point, the softer is listed.", "The LO–TO splitting is from Born charges and ε∞ found by perturbation theory with PBEsol+U, on the crystal as relaxed in PBEsol+U, with a U of 3.32 eV on Co and 6.2 eV on W, so the longitudinal modes and the highest frequency are less sure than the rest.", "The optical frequencies at Γ are without the shift of the longitudinal modes.", "The sums over the modes are given whether or not the crystal survives to each temperature, and leave out anharmonicity, thermal expansion and the spins' part.", "An instability between the calculated wavevectors could be missed, as could a weak one to a uniform strain.", "The Debye temperature is that of a Debye spectrum with the same mean frequency, and can lie far from the usual one, which rests on the sound waves.", "Wavevectors q are in the reciprocal axes of the conventional cell. After ≡ comes the shortest equivalent one.", "The values leave out spin–orbit coupling.", "The remaining notes are on the crystal's structure and ground state.", "In our tests on oxides, the gap in r²SCAN with a U missed measured ones by 0.5 eV on average, and was about as often too wide as too narrow.", "r²SCAN+U can choose the wrong magnetic order, or give one to a crystal that really has none."], "caution": "Some of these results are doubtful; see the notes after them.", "values": {"has_imaginary_modes": false, "highest_frequency_cm-1": 1040, "optical_frequencies_at_gamma_cm-1": [57, 59, 100, 110, 118, 121, 147, 149, 164, 206, 209, 229, 231, 235, 243, 245, 261, 269, 272, 292, 294, 304, 325, 327, 338, 361, 369, 380, 396, 400, 432, 460, 463, 689, 689, 896, 970, 983, 1000], "highest_longitudinal_frequency_at_gamma_cm-1": 1040, "frequencies_at_zone_boundary_cm-1": {"q = (0, 0, 1/2)": [39, 39, 60, 60, 65, 65, 115, 115, 122, 122, 170, 170, 216, 216, 233, 233, 244, 244, 265, 265, 271, 271, 311, 311, 316, 316, 335, 335, 366, 366, 383, 383, 423, 423, 462, 462, 689, 689, 975, 975, 996, 996], "q = (1, 0, 0) ≡ (0, 1, 0)": [52, 57, 72, 76, 87, 103, 109, 133, 133, 160, 162, 170, 184, 198, 223, 228, 228, 242, 249, 259, 262, 267, 274, 291, 312, 315, 331, 340, 350, 378, 405, 425, 438, 439, 443, 506, 689, 690, 913, 920, 997, 1030], "q = (1/2, 1/2, 0)": [53, 77, 94, 94, 98, 99, 104, 111, 112, 137, 150, 183, 193, 198, 221, 236, 242, 244, 250, 273, 277, 279, 304, 326, 341, 341, 359, 364, 376, 385, 404, 406, 439, 444, 457, 460, 875, 894, 898, 913, 1030, 1037], "q = (1/2, 1/2, 1/2)": [54, 54, 99, 99, 106, 106, 115, 115, 119, 119, 166, 166, 187, 187, 228, 228, 248, 248, 262, 262, 279, 279, 318, 318, 333, 333, 368, 368, 375, 375, 408, 408, 442, 442, 458, 458, 881, 881, 909, 909, 1034, 1034], "q = (1, 0, 1/2) ≡ (0, 1, 1/2)": [67, 67, 76, 76, 98, 98, 106, 106, 148, 148, 165, 165, 194, 194, 221, 221, 237, 237, 246, 246, 285, 285, 285, 285, 309, 309, 313, 313, 371, 371, 410, 410, 439, 439, 486, 486, 690, 690, 915, 915, 1015, 1015]}, "dispersion_cm-1": {"(ζ, 0, 0)": {"ζ = 0": [0, 0, 0, 57, 59, 100, 110, 118, 121, 147, 149, 164, 206, 209, 229, 231, 235, 243, 261, 269, 272, 292, 294, 304, 323, 327, 338, 361, 369, 370, 380, 396, 400, 433, 460, 463, 689, 896, 916, 970, 983, 1000], "ζ = 1/2*": [55, 69, 92, 94, 104, 106, 107, 114, 117, 140, 148, 171, 195, 196, 200, 234, 248, 249, 257, 268, 275, 300, 309, 319, 325, 349, 360, 360, 377, 386, 404, 404, 440, 444, 457, 460, 879, 890, 898, 913, 1029, 1038], "ζ = 1": [52, 57, 72, 76, 87, 103, 109, 133, 133, 160, 162, 170, 184, 198, 223, 228, 228, 242, 249, 259, 262, 267, 274, 291, 312, 315, 331, 340, 350, 378, 405, 425, 438, 439, 443, 506, 689, 690, 913, 920, 997, 1030]}, "(0, ζ, 0)": {"ζ = 0": [0, 0, 0, 57, 59, 100, 110, 118, 121, 147, 149, 175, 206, 209, 229, 231, 235, 243, 245, 261, 269, 272, 292, 294, 325, 326, 327, 338, 369, 377, 396, 400, 432, 460, 463, 469, 689, 689, 896, 970, 983, 1040], "ζ = 1/2*": [37, 51, 69, 70, 75, 106, 112, 114, 115, 139, 156, 176, 198, 215, 225, 229, 231, 245, 250, 255, 268, 281, 286, 293, 299, 307, 319, 357, 367, 379, 394, 415, 434, 445, 452, 495, 689, 690, 899, 951, 990, 1034], "ζ = 1": [52, 57, 72, 76, 87, 103, 109, 133, 133, 160, 162, 170, 184, 198, 223, 228, 228, 242, 249, 259, 262, 267, 274, 291, 312, 315, 331, 340, 350, 378, 405, 425, 438, 439, 443, 506, 689, 690, 913, 920, 997, 1030]}, "(0, 0, ζ)": {"ζ = 0": [0, 0, 0, 57, 59, 102, 110, 118, 121, 147, 164, 164, 209, 229, 231, 235, 243, 244, 245, 269, 272, 292, 294, 304, 309, 325, 335, 338, 361, 369, 380, 400, 402, 433, 460, 463, 689, 689, 970, 983, 987, 1000], "ζ = 1/4*": [21, 34, 36, 54, 61, 91, 111, 117, 121, 136, 166, 169, 211, 223, 230, 238, 241, 244, 253, 269, 272, 279, 306, 306, 311, 323, 334, 337, 363, 368, 381, 390, 413, 430, 461, 463, 689, 689, 971, 979, 991, 999], "ζ = 1/2": [39, 39, 60, 60, 65, 65, 115, 115, 122, 122, 170, 170, 216, 216, 233, 233, 244, 244, 265, 265, 271, 271, 311, 311, 316, 316, 335, 335, 366, 366, 383, 383, 423, 423, 462, 462, 689, 689, 975, 975, 996, 996]}}, "density_of_states": {"bin_width_cm-1": 100, "percent_of_modes": [11, 22, 22, 19, 12, 0, 0, 1, 3, 5, 4]}, "mean_frequency_cm-1": 346, "mean_frequency_by_element_cm-1": {"Co": 190, "W": 210, "O": 482, "F": 287}, "debye_temperature_of_the_mean_frequency_K": 664, "widest_gap_cm-1": 183, "branch_groups": [{"branches": 36, "range_cm-1": [0, 506], "kinetic_energy_percent": {"O": 34, "F": 33, "Co": 17, "W": 16}}, {"branches": 6, "range_cm-1": [689, 1040], "kinetic_energy_percent": {"O": 94}}], "zero_point_energy_meV_per_atom": 64.3, "vibrational_free_energy_meV_per_atom": {"50 K": 64, "100 K": 62, "200 K": 51, "298 K": 32, "600 K": -64, "1000 K": -246}, "vibrational_entropy_J_per_K_mol_atoms": {"50 K": 1.9, "100 K": 6.2, "200 K": 15.2, "298 K": 22.3, "600 K": 37.3, "1000 K": 49.4}, "isochoric_heat_capacity_J_per_K_mol_atoms": {"50 K": 3.7, "100 K": 9.3, "200 K": 16.3, "298 K": 19.5, "600 K": 23.0, "1000 K": 24.2}, "isochoric_specific_heat_at_298_K_J_per_g_K": 0.414, "mean_on_site_force_constant_N_per_m": {"Co": 161, "W": 881, "O": 312, "F": 108}, "rms_displacement_along_one_axis_at_298_K_Å": null, "rms_displacement_along_one_axis_at_0_K_Å": null, "rms_displacement_by_axis_at_298_K_Å": null}, "structure": {"cell": {"a": 3.625, "b": 10.15, "c": 9.647}, "sites": [["Co", "4a", 0, 0, 0], ["W", "4c", 0, 0.2707, 0.25], ["O", "4c", 0, 0.8199, 0.25], ["O", "8f", 0, 0.1605, 0.1105], ["F", "8f", 0, 0.4319, 0.1072]], "relaxed_in": "r²SCAN+U (U = 2.3 eV on Co and 3 eV on W)", "starting_structure": "a calculated one from the Open Quantum Materials Database"}, "ground_state": {"method": "r²SCAN+U", "program": "dft", "energy_above_hull_meV_per_atom": 17, "magnetic_order": "antiferromagnetic"}, "notes_on_the_results": {"notes": ["No mode is imaginary at the wavevectors that were calculated. Between them the interpolation dips to 19i cm⁻¹ in a few modes, which is probably its own error.", "The zone's boundary is listed only where a wave doubles the cell. The softest mode there has 64% of its kinetic energy on W, 14% on O and 12% on Co, and moves the atoms mostly along a.", "The displacements are unsettled and may be far off, and the sums at 50 to 200 K are less sure than the rest, since they rest on the longest waves, which the interpolation makes too soft.", "The forces are those of its calculated antiferromagnetic order at 0 K.", "The dispersion's lines are in the reciprocal axes of the conventional cell, and run from Γ up to the wave that doubles the primitive cell. A point with * is interpolated, which is least sure for the lowest branches, and can make a real mode imaginary. At ζ = 0 the longitudinal modes have their shift for that direction. On a superlattice under 10 Å across, a low mode with * can be off by half or more, as one was in our test of HfVGe. The moments make some equivalent directions unlike. Each line is only one of those, and its indices don't say which. Here the interpolation may well make the lowest modes too soft.", "The remaining notes are on the crystal's structure and ground state.", "The crystal's relaxation began in space group P2_1/m with 14 atoms in the primitive cell, and ended within 0.03 Å of the higher symmetry of space group Cmcm."]}, "run_times": {"this_property": ["r²SCAN+U single point, 110 runs (spin-polarised): from 38 s (28 atoms, 48 k-points) to 5.8 min (56 atoms, 24 k-points) on 16 vCPUs, summing to 3.7 h.", "PBEsol+U single point, 2 runs (28 atoms, 36 k-points, spin-polarised): 28 to 41 s each on 4 vCPUs (AMD EPYC).", "PBEsol+U single point (28 atoms, 120 k-points, spin-polarised): 29 s on 16 vCPUs (AMD EPYC).", "PBEsol+U search for the lowest filling of the orbitals (28 atoms, 8 k-points, spin-polarised, light settings): 6.0 min on 4 vCPUs (AMD EPYC).", "PBEsol+U relaxation (28 atoms, 36 k-points, spin-polarised, 7 steps): 28 s on 16 vCPUs (AMD EPYC).", "PBEsol+U single point with band energies, 2 runs (28 atoms, 120 k-points, spin-polarised): 34 s (bands at 51 k-points) and 37 s (bands at 77 k-points) on 16 vCPUs (AMD EPYC).", "PBEsol+U DFPT permittivity and Born charges with their ground state (28 atoms, 40 k-points, further k-points of its own for the field's response, spin-polarised): 4.6 min on 16 vCPUs (AMD EPYC).", "phonopy, phonon spectrum and thermal properties from given force constants (14 atoms): 4 s on 4 vCPUs (AMD EPYC).", "phonopy, phonon density of states from given force constants (14 atoms): 3 s on 4 vCPUs (AMD EPYC).", "phonopy, phonon dispersion from given force constants (14 atoms): 2 s on 4 vCPUs (AMD EPYC).", "Together these used 61 vCPU-hours."]}}